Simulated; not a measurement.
{"formula": "Ag2SnSe2S", "space_group": "Cmc2_1", "property": "point defect", "of": {"defect": "Sn vacancy"}, "method": {"name": "r²SCAN+rVV10 supercell at one k-point, searched from several starting structures in PBEsol, corrected for its size, and set against HSE06's band edges", "program": "VASP 6.6.1, with our DFT code for the band edges and the permittivity, and pydefect 0.10.1 for the correction", "known_error": "This sort of defect wasn't checked systematically, but donors' levels deeper than 0.1 eV were 0.4 eV from measured ones on average, and anion vacancies' 0.6 eV; formation energies were 0.5 eV off for Schottky and Frenkel pairs, nearly all in halides, and a like calculation of neutral oxygen vacancies was 0.8 eV off."}, "notes": ["The remaining notes are on the crystal's structure and ground state.", "r²SCAN+rVV10 puts Cu's and Ag's filled d levels too high, so such a compound's gap is typically 0.6 to 1.1 eV too narrow, and can close."], "caution": "Some of these results are doubtful; see the notes after them.", "values": {"host_band_gap_eV": 0.81, "stable_charges": null, "transition_levels": [{"charges": "0/-1", "above_valence_band_eV": null, "below_conduction_band_eV": null}], "formation_energy_with_fermi_level_at_valence_band_top_eV": {"0": null, "-1": 1.83, "-2": 2.89, "-3": 4.23}, "formation_energy_with_fermi_level_in_mid_gap_eV": null, "growth_for_these_energies": {"favours_the_defect": "most", "chemical_potentials_from_elements_at_0_K_eV": {"Sn": -1.24}, "in_equilibrium_with": ["the phases into which the crystal would decompose, in its place", "solid SnSe₂ from the Materials Project", "solid Ag₈SnSe₆ from the Materials Project", "solid AgSe₂ (structure by analogy)"]}, "opposite_growth": {"chemical_potentials_from_elements_at_0_K_eV": {"Sn": -0.95}, "in_equilibrium_with": ["the phases into which the crystal would decompose, in its place", "solid SnSe₂ from the Materials Project", "solid Ag₈SnSe₆ from the Materials Project", "solid AgSnSe₂ from the Materials Project"], "adds_to_formation_energy_eV": 0.29}, "unpaired_electrons": {"0": null, "-1": 1}}, "structure": {"cell": {"a": 12.493, "b": 7.324, "c": 6.826}, "sites": [["Ag", "8b", 0.1465, 0.1598, 0], ["Sn", "4a", 0, 0.3315, 0.4779], ["Se", "8b", 0.1699, 0.178, 0.3801], ["S", "4a", 0, 0.3517, 0.8466]], "relaxed_in": "r²SCAN+rVV10", "starting_structure": "a calculated one from the Alexandria database"}, "ground_state": {"method": "r²SCAN+rVV10", "program": "our DFT code", "energy_above_hull_meV_per_atom": 39, "magnetic_order": "none"}, "notes_on_the_results": {"notes": ["Charges from +2 to −4 were calculated, in a supercell of 48 atoms whose images lie 10.0 Å apart. There, at one mean-value k-point, away from Γ, VASP relaxed 49 defect structures with PBEsol, and then, with r²SCAN+rVV10, the best at each charge that the defect held. A relaxation stops, often at its first step in the second functional, once it is predicted to gain under 4 meV more in the first or 8 meV in the second, and that gain is counted. One that runs out of steps may have up to 50 meV left. The size correction (after Kumagai and Oba) uses a static permittivity of 10.4 to 13.2 by axis, from our DFT code's perturbation theory with r²SCAN. That functional gives this crystal a direct gap of only 0.35 eV, so the permittivity is a rough one, from a coarse k-mesh that avoids the points of high symmetry.", "Aligned by the mean electrostatic potential, HSE06's valence-band top lies 0.38 eV below r²SCAN+rVV10's, and its conduction-band bottom 0.22 eV above r²SCAN+rVV10's, whose gap is 0.21 eV with the supercell's settings. These values leave out spin–orbit coupling, which hardly changes the ground state's gap. Unless it is said below, a deep level stays put while those edges move, so its depth changes by that edge's shift.", "It isn't known whether the defect can turn positive.", "At a charge of −1, with one unpaired electron and 55% of the atoms' spin on two Se, one Se atom nearby moves 1.0 Å, and then has 1 Se at 2.33 Å and 2 Ag at 2.59 Å, while one other Se atom moves 1.0 Å. At a charge of 0, one Se atom nearby moves 1.1 Å, and then has 1 Se at 2.29 Å and 2 Ag at 2.57 to 2.61 Å, while one other Se atom moves 1.1 Å.", "At a charge of +2 it or the atoms near it can rearrange, but the best such structure that was found seems to miss being stable by 0.24 eV (which isn't settled) where it comes nearest: one Se atom nearby moves 2.5 Å, into the empty site, and then has 1 Se at 2.32 Å, 1 S at 2.33 Å and 1 Ag at 2.77 Å, while one other Se atom moves 1.7 Å, and 4 atoms have between them formed 2 S–Se bonds of 2.31 to 2.33 Å and 1 Se–Se bond of 2.32 Å.", "These energies put the crystal 39 meV per atom above its competing phases of other formulas, so it is taken as level with them, which narrows the chemical potentials' range or fixes them.", "The following capture's numbers are only for information, and aren't settled, since the energy of one of its two charges isn't. At a charge of −1 the defect can capture a hole from the valence-band top, which frees 0.61 eV. The atoms then move, by 4.3 amu^½ Å in mass-weighted distance, and give 0.11 eV to phonons, so the emission peaks at 0.50 eV. Of that relaxation, 0.04 eV is the correction for the cell's size, mostly for the ions' polarisation beyond it. The motion and its forces are only those within the cell. They relax too little within the cell for the phonons' energy to be told from noise, but by a classical estimate the band is 0.18 eV wide at half its height at 300 K. As it came, that energy is 15 meV, for a Huang–Rhys factor of 7.2, which is only for information. The two states' parabolas cross 0.58 eV up, which is the classical barrier to capture without light. Any error in HSE06's gap passes into these energies. With so little relaxation the barrier can't be told from noise either. In our tests in GaN, this method's emission peaks were 0.15 to 0.9 eV too low.", "At a charge of 0 and −2 at least one starting structure didn't settle, or rearranged the whole cell, and is left out. At a charge of −2 or above, the vacancy's holes can bond the anions around it in many ways. So further starting structures brought those anions together, or moved one towards the empty site. The most promising new structures, if any, were also relaxed in r²SCAN+rVV10, and count where it finds them clearly lower. A still lower one isn't ruled out. The spin isn't settled, since with two unpaired electrons the charge of 0 lies only about 0.02 eV higher than with none.", "This method gives each carrier all of its band edge's move from r²SCAN to HSE06, or none of it, though a carrier may really take a part. Carriers that several atoms near the defect share are given none, which may leave the calculated state too low at a charge of +2, +1, 0 and −1. So the energy at a charge of +2 or 0 turns on that, and isn't settled. That leaves the list of stable charges, the formation energy in mid-gap and the level (0/−1) unsettled.", "These numbers aren't settled, and are only for information. The charges that came out stable are 0 and −1. With the Fermi level at the valence-band top, the formation energy came out at 1.47 eV at a charge of +2, 1.36 eV at +1 and 1.23 eV at 0. Counted from the valence-band top, the runs put the level (0/−1) at 0.61 eV. In mid-gap the formation energy came out at 1.23 eV.", "With the Fermi level at the valence-band top, the formation energy is 6.12 eV at a charge of −4. By these runs that charge is never stable, and in a larger cell the defect may not keep it.", "At a charge of −2 and −3, where it isn't stable, the last carriers may be the band's own, which only so small a cell holds near the defect. The size correction reaches 1.8 eV, so the energy at a charge of −3 is less sure. Each charge's spin was chosen at a k-point that splits degenerate levels, and in PBEsol unless another came close there, so a higher one may be the true one. Only the nearest neighbours are listed, so longer bonds may be left out."]}, "run_times": {"this_property": ["Our DFT code, r²SCAN single point, 2 runs (12 atoms): 26 s (36 k-points) and 39 s (120 k-points) on 4 vCPUs (Intel Xeon).", "Our DFT code, r²SCAN single point with band energies (12 atoms, 72 k-points, bands at 84 k-points): 13 s on 16 vCPUs (AMD EPYC).", "Our DFT code, r²SCAN single point with band energies, 2 runs (12 atoms): 22 s (64 k-points, bands at 4 k-points) and 36 s (72 k-points, bands at 8 k-points) on 4 vCPUs.", "Our DFT code, HSE06 single point with band energies, 2 runs (12 atoms, 60 k-points): 3.0 min (bands at 1 k-point) and 5.2 min (bands at 5 k-points) on 16 vCPUs (AMD EPYC).", "Our DFT code, HSE06 single point (12 atoms, 60 k-points): 1.9 min on 16 vCPUs (AMD EPYC).", "Our DFT code, r²SCAN DFPT permittivity and Born charges with their ground state (12 atoms, 36 k-points): 4.1 min on 16 vCPUs (AMD EPYC).", "Our DFT code, r²SCAN DFPT Γ-point phonons with their ground state (12 atoms, 36 k-points): 16 min on 16 vCPUs (AMD EPYC).", "pydefect, finite-size charge corrections, 54 runs: 2 to 5 s each on 4 vCPUs (Intel Xeon), summing to 2.4 min.", "Its runs, timed or not, include those on the perfect crystal, and any on an element, but not those behind its hull of competing phases."]}}